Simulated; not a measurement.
{"formula": "BaZr4(PO4)6", "space_group": "R-3", "property": "point defect", "of": {"defect": "F on O's site", "site": ["O", "18f", 0.0733, 0.223, 0.7002]}, "method": {"name": "HSE06 supercell at one k-point, with the atoms held where r²SCAN left them after a search in PBEsol, and corrected for its size", "program": "VASP 6.6.1, with our DFT code for the band gap and the permittivities, and pydefect 0.10.1 for the correction"}, "notes": ["Only the nearest neighbours are listed, so longer bonds may be left out.", "The remaining notes are on the crystal's structure and ground state.", "The gap in r²SCAN is typically 20 to 30% too narrow, by our tests."], "caution": "Some of these results are doubtful; see the notes after them.", "structure": {"cell": {"a": 8.673, "c": 24.121}, "sites": [["Ba", "3a", 0, 0, 0], ["Zr", "6c", 0, 0, 0.1509], ["Zr", "6c", 0, 0, 0.3522], ["P", "18f", 0.0049, 0.2885, 0.7483], ["O", "18f", -0.0201, 0.1818, 0.8013], ["O", "18f", -0.0047, 0.8129, 0.9073], ["O", "18f", 0.0733, 0.223, 0.7002], ["O", "18f", 0.0573, 0.2194, 0.3989]], "relaxed_in": "r²SCAN", "starting_structure": "a measured one from the Crystallography Open Database"}, "values": {"host_band_gap_eV": 6.43, "stable_charges": [1, -1], "transition_levels": [{"charges": "+1/-1", "above_valence_band_eV": 4.28, "below_conduction_band_eV": 2.15}]}, "ground_state": {"method": "r²SCAN", "program": "our DFT code", "energy_above_hull_meV_per_atom": 0, "magnetic_order": "none"}, "notes_on_the_results": {"notes": ["Charges from +1 to −1 were calculated, in a supercell of 105 atoms whose images lie 9.5 Å apart. There, at one mean-value k-point, away from Γ, VASP relaxed 13 defect structures with PBEsol, and then, with r²SCAN, the best at each charge that the defect held. A relaxation stops, often at its first step in the second functional, once it is predicted to gain under 4 meV more in the first or 8 meV in the second, and that gain is counted. One that runs out of steps may have up to 50 meV left. The size correction (after Kumagai and Oba) uses a static permittivity of 9.3 to 12.1 by axis. Of three sites it is on the one that is lowest at a charge of +1, by 0.05 and 0.15 eV in PBEsol. Its other charges were started only there, and on another site its levels may differ. Of the four sites that O has, only three were calculated.", "VASP then ran HSE06 on three of the defect's structures and on the perfect cell, with the atoms held. Those are the states that were stable in r²SCAN or might become so, and the hybrid hasn't tested any other charge. The valence-band top is the perfect cell's highest level, moved by r²SCAN's step from its k-point to the true top, and the gap of 6.4 eV is HSE06's by our DFT code.", "As the Fermi level rises through the gap, the defect's charge goes from +1 to −1. (+1/−1) lies 4.28 eV above the valence-band top and 2.15 eV below the conduction-band bottom. It takes more than one electron at once (negative U), and there the charge 0 lies 0.56 eV higher.", "Counting from the valence-band top, the study from r²SCAN's energies, in the same gap, has (+1/−1) at 4.20 eV.", "At a charge of +1, it has 1 P at 1.63 Å and 1 Zr at 2.38 Å, where O had 1 P at 1.54 Å and 1 Zr at 2.12 Å. At a charge of −1, it has 1 Zr at 2.01 Å and 1 Ba at 2.63 Å, where O had 1 P at 1.54 Å and 1 Zr at 2.12 Å (of which 1 P is now 3.38 Å away), and lies 0.5 Å off the site, and one P atom has moved 1.5 Å away from the defect's site.", "HSE06 often makes so wide a gap too narrow, by a few tenths of an eV or, in the widest, by over 2 eV, so levels may lie further from one edge or both than is given, and one just inside the true gap may be missed."], "on_the_method": {"known_error": "Twenty donors' levels were 0.13 eV from measured ones on average, but the eight deeper than 0.1 eV were 0.3 off and the worst 1.2."}}, "run_times": {"this_property": ["Our DFT code, r²SCAN single point (35 atoms, 25 k-points): 15 s on 4 vCPUs (AMD EPYC).", "Our DFT code, HSE06 single point with band energies (35 atoms, 16 k-points, bands at 2 k-points): 2.0 min on 16 vCPUs (AMD EPYC).", "Our DFT code, r²SCAN single point with band energies (35 atoms, 50 k-points, bands at 4 k-points): 12 s on 16 vCPUs (AMD EPYC).", "Our DFT code, r²SCAN DFPT Γ-point phonons, permittivity and Born charges with their ground state (35 atoms, 25 k-points, further k-points of its own for the field's response): 83 s on 16 vCPUs (AMD EPYC).", "pydefect, finite-size charge corrections, 14 runs: 3 to 8 s each on 4 vCPUs, summing to 56 s.", "Its runs, timed or not, include those on the perfect crystal, and the semilocal search for the defect's structures."]}}